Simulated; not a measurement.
{"formula": "Pd12Al3Sb", "space_group": "P4/mmm", "property": "optical response and colour of a metal", "method": {"name": "r²SCAN", "program": "dft", "known_error": "In our tests on 21 metals, its reflectance near 633 nm missed the measured one by 4 percentage points in the median, but by 19 to 28 in copper, TiN and AuAl₂, and in an earlier test by 38 in VN."}, "notes": ["The spectrum is that of independent particles, without local fields or spin–orbit coupling. The free electrons' damping isn't calculated, but taken as 0.1 eV. The transitions between bands are smeared by 0.1 eV, and their lifetimes, which would smooth peaks and dips, are left out.", "A reflectance is a flat surface's at normal incidence, and the colour is that of its mirror reflection in daylight. They and ε are means over polarisations. The film is free-standing and has that mean ε, and the sunlight is AM1.5G. The sphere is far smaller than the wavelength, and a value for a range is a mean over photon energy.", "The lowest plasmon is taken as the first energy at which ε₁ rises through zero with an ε₂ under 2, or under 5 if that zero is sharp."], "structure": {"cell": {"a": 3.918, "c": 15.566}, "sites": [["Pd", "1a", 0, 0, 0], ["Pd", "1b", 0, 0, 0.5], ["Pd", "2g", 0, 0, 0.2455], ["Pd", "4i", 0, 0.5, 0.1222], ["Pd", "4i", 0, 0.5, 0.3673], ["Al", "1c", 0.5, 0.5, 0], ["Al", "2h", 0.5, 0.5, 0.2418], ["Sb", "1d", 0.5, 0.5, 0.5]], "relaxed_in": "r²SCAN", "starting_structure": "a calculated one from the Alexandria database"}, "values": {"unscreened_plasma_energy_of_free_electrons_eV": 3.58, "least_unscreened_plasma_energy_over_polarisations_eV": 3.13, "polarisation_of_plasmon_and_onset": "across c", "lowest_plasmon_eV": null, "interband_onset_eV": null, "reflectance_percent": {"450 nm": 64, "550 nm": 61, "633 nm": 62, "650 nm": 62}, "permittivity_at_633_nm": {"ε1": -4.1, "ε2": 29}, "interband_ε2": {"0.5 eV": 47, "0.75 eV": 40, "1 eV": 33, "1.25 eV": 38, "1.5 eV": 39, "2 eV": 28, "3 eV": 13, "5 eV": 5.9}, "plasmonic_quality_−ε1/ε2_at_633_nm": 0.14, "colour_CIELAB": {"L*": 83, "a*": 1, "b*": -2, "C*": 2}, "sunlight_absorbed_by_an_opaque_piece_percent": 37, "daylight_through_a_10_nm_film_percent": 16, "width_of_hyperbolic_range_eV": 0.0, "absorption_of_a_small_sphere_in_water_um2_per_um3": {"400 to 700 nm": 13, "700 to 1350 nm": 3.7}, "mean_interband_ε2_from_800_to_2500_nm": 38}, "ground_state": {"method": "r²SCAN", "program": "dft", "energy_above_hull_meV_per_atom": 42, "magnetic_order": "none"}, "notes_on_the_results": {"notes": ["The free electrons' plasma energy is 3.58 eV (3.8 across c and 3.1 along c). The plasmon is given for light polarised across c, where the crystal conducts best. That polarisation's ε₁ first rises through zero at 0.86 eV, but with an ε₂ of 37 that is too damped to count as a plasmon. That polarisation has no plasmon up to 24 eV.", "For light polarised across c, the ε₂ of the transitions between bands is already over 1 at 0.3 eV, the lowest energy that is looked at, so no onset is given.", "The absorption of a small sphere of it in water has no strong, clear peak between 0.5 and 5 eV, but rises to 78 μm² per μm³ by 5 eV. The sphere's plasmon needs ε₁ near −3.5 and a small ε₂.", "From 1.49 eV to 1.59 eV, ε₁ is negative for one polarisation and positive for another. But to count as hyperbolic it has to be larger in size than ε₂ in both, and no such range is 0.05 eV wide. Within that stretch it comes nearest at 1.52 eV, where ε is 1.5 + 37i across c and −1.7 + 41i along c."]}, "run_times": {"this_property": ["r²SCAN single point with independent-particle optics (16 atoms, 256 k-points, 128-point k-mesh for the optics, 255 bands, k·p interpolation between the k-points): 2.9 min on 4 vCPUs (AMD EPYC)."]}}